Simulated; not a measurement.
{"formula": "LiFePuO6", "space_group": "P4_2nm", "property": "a calculation that gave no result", "of": {"calculation": "a fit to the energies of spin orders", "settings": {"transition": "Curie"}}, "method": {"name": "a fit to the energies of spin orders, for the crystal as relaxed in r²SCAN+U (U = 2.5 eV on Fe and 1 eV on Pu)", "program": "The DFT code for the ground state"}, "notes": ["The remaining notes are on the crystal's structure and ground state.", "In our tests on oxides, the gap in r²SCAN with a U missed measured ones by 0.5 eV on average, and was about as often too wide as too narrow.", "With spin–orbit coupling a gap in r²SCAN+U is usually too narrow, so it needn't be nearer the real one than the gap without.", "r²SCAN+U can choose the wrong magnetic order, or give one to a crystal that really has none."], "caution": "The crystal's structure or ground state is in some doubt; see the notes after the results.", "structure": {"cell": {"a": 4.849, "c": 8.751}, "sites": [["Li", "2a", 0, 0, 0], ["Fe", "2a", 0, 0, 0.3161], ["Pu", "2a", 0, 0, 0.6622], ["O", "4c", 0.1789, 0.1789, 0.4868], ["O", "4c", 0.1898, 0.1898, 0.8191], ["O", "4c", 0.1855, 0.1855, 0.1723]], "relaxed_in": "r²SCAN+U (U = 2.5 eV on Fe and 1 eV on Pu)", "starting_structure": "a calculated one from the Alexandria database"}, "ground_state": {"method": "r²SCAN+U", "program": "dft", "energy_above_hull_meV_per_atom": 184, "magnetic_order": "ferromagnetic"}, "notes_on_the_results": {"notes": ["The calculation in r²SCAN+U (U = 2.5 eV on Fe and 1 eV on Pu) gave no ordering temperature. The couplings were to be fitted to the energies of collinear orders. 12 runs were made, in cells of up to 36 atoms, of which 5 are left out, for moments that changed their sizes or directions. The k-meshes have 75 to 100 points. That leaves too few to fix the couplings, so there are no values. Spins that turn over or change size with their order don't follow a Heisenberg model.", "The remaining notes are on the crystal's structure and ground state.", "The ground state's moments on plutonium are the spins alone, without the orbital moments that spin–orbit coupling brings. The real moments on plutonium, and their order, may be quite different, or they may vanish.", "The gap depends on the magnetic order: on the k-points of the final runs in r²SCAN+U, an order with opposed spins at +1.7 meV per Fe or Pu atom has a gap about 0.4 eV wider than the given order's."]}, "run_times": {"this_calculation": ["r²SCAN+U single point, 4 runs (18 atoms, 100 k-points, spin-polarised): 93 s to 2.2 min each on 4 vCPUs (Intel Xeon), summing to 7.5 min.", "r²SCAN+U single point, 8 runs (36 atoms, 75 k-points, spin-polarised): 24 s to 2.0 min each on 16 vCPUs, summing to 8.9 min.", "Together these used 2.9 vCPU-hours."]}}